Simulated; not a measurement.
{"formula": "HfRh8", "space_group": "I4/mmm", "property": "relaxed structure and formation energy", "method": {"name": "r²SCAN", "program": "dft", "known_error": "On alloys and other crystals with few anions or none in our tests, it missed measured formation enthalpies by 0.05 eV per atom and volumes by 1.5% on average. Its competing phases and elements may have used any of our builds. Put on one zero, their energies agreed within 0.13 meV per atom in nine of ten, but about one magnetic run in fifty ended in another state."}, "notes": ["A learned potential took the relaxation's first steps, and DFT finished it. No distortion of lower symmetry was looked for, except any that an order of spins or orbitals brings, so the crystal may be unstable against one.", "The values with spin–orbit coupling rest on a further run, with no atom moved. All the others leave it out.", "The hull is built from a list of measured and predicted phases of these elements, in the same method. Most of those were relaxed by a learned potential and then loosely by DFT, which in a few left the potential's cell as it was.", "In our tests the cohesive energies of 22 transition metals missed by 0.4 eV per atom on average, and a compound carries its elements' errors in proportion.", "The states at the Fermi level are averaged over about 0.1 eV.", "A label such as Rh1 counts that element's sites, in the structure's order.", "The formation energy is relative to hcp Hf and fcc Rh.", "Our list of phases has no other structure of this formula, so none was compared."], "structure": {"cell": {"a": 8.199, "c": 3.846}, "sites": [["Hf", "2a", 0, 0, 0], ["Rh", "8h", 0.3318, 0.3318, 0], ["Rh", "8i", 0.3356, 0, 0]], "relaxed_in": "r²SCAN", "before_relaxation": {"source": "a calculated one from the Open Quantum Materials Database", "space_group": "I4/mmm", "cell": {"a": 8.241, "c": 3.877}, "sites": [["Hf", "2a", 0, 0, 0], ["Rh", "8h", 0.3319, 0.3319, 0], ["Rh", "8i", 0.3348, 0, 0]]}}, "values": {"formation_energy_eV_per_atom": -0.288, "energy_above_hull_meV_per_atom": 58, "cohesive_energy_eV_per_atom": 5.83, "band_gap_eV": 0.0, "states_at_fermi_level_per_eV_per_atom": 1.11, "unenhanced_sommerfeld_coefficient_mJ_per_K2_per_mol_of_atoms": 2.62, "density_g_per_cm3": 12.87, "volume_Å3_per_atom": 14.36, "magnetic_order": "none", "formation_energy_with_spin_orbit_eV_per_atom": -0.292, "band_gap_with_spin_orbit_eV": 0.0, "states_at_fermi_level_with_spin_orbit_per_eV_per_atom": 1.11, "dimensions_of_bonding": 3, "is_polar": false, "nearest_neighbours_Å": {"Rh–Rh": 2.7, "Hf–Rh": 2.74}, "neighbours": {"Hf": "12 Rh (8 at 2.74 and 4 at 2.75 Å) [cuboctahedron]", "Rh1": "10 Rh at 2.70 to 2.76 Å and 2 Hf at 2.74 Å [cuboctahedron]", "Rh2": "11 Rh at 2.70 to 2.74 Å and 1 Hf at 2.75 Å [cuboctahedron]"}, "shortest_distances_of_other_pairs_Å": {"Hf–Hf": 3.85}, "lowest_mixture_of_other_formulas": [{"formula": "Rh", "share_of_atoms": 0.556}, {"formula": "HfRh3", "space_group": "Pm-3m", "share_of_atoms": 0.444, "formation_energy_eV_per_atom": -0.779, "structure_is_from": "the Materials Project"}], "energy_above_that_mixture_meV_per_atom": 58}, "notes_on_the_results": {"notes": ["No lower state came from starting with parallel or opposed spins."]}, "run_times": {"relaxation_and_ground_state": ["The learned potential PET-MAD, first guess at the structure, which DFT may not use (9 atoms): 18 s on 4 vCPUs (Intel Xeon).", "r²SCAN single point, 14 runs: from 13 s (9 atoms, 320 k-points, light settings) to 53 s (18 atoms, 160 k-points, spin-polarised, light settings) on 4 vCPUs (Intel Xeon), summing to 6.2 min.", "r²SCAN single point, 3 runs (9 atoms, 320 k-points, spin-polarised, light settings): 7 to 24 s each on 16 vCPUs, summing to 54 s.", "r²SCAN relaxation (9 atoms, 320 k-points, 6 steps): 28 s on 4 vCPUs (Intel Xeon).", "r²SCAN single point with band energies (9 atoms, 320 k-points, bands at 159 k-points): 48 s on 4 vCPUs (Intel Xeon).", "r²SCAN single point with density of states (9 atoms, 192 k-points, 1,536-point k-mesh for the density of states): 26 s on 4 vCPUs (Intel Xeon).", "r²SCAN+SOC single point with density of states (9 atoms, 192 k-points, 1,536-point k-mesh for the density of states): 16 s on 16 vCPUs (AMD EPYC).", "Together these used 51 vCPU-minutes."]}}